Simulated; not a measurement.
{"formula": "PrNi4Cd", "space_group": "F-43m", "property": "Bader charges", "method": {"name": "r²SCAN, with Bader's analysis of the density", "program": "our DFT code", "known_error": "In our tests on ten compounds of lanthanides with 4f in the core, our DFT code's charge on the lanthanide was 0.03 to 0.08 e higher than VASP's, and no other element's differed by more."}, "notes": ["A Bader charge is not an oxidation state: in a salt it's usually smaller, and in an alloy it also counts how the atoms share the space.", "Our own script averages the atoms' charges, and gives any maximum of the density on a bond between two like atoms of a non-metal or metalloid to those atoms.", "Electrons between the atoms, as in an electride, count as an atom's unless the density has a maximum there.", "The remaining notes are on the crystal's structure and ground state.", "Pr is calculated as trivalent, with its 4f electrons held in the core, so their moment and levels are left out. Its PAW file is pslibrary's, regenerated with an added f projector that was set by agreement with VASP."], "caution": "The crystal's structure or ground state is in some doubt; see the notes after the results.", "values": {"mean_charges_e": {"Pr": 1.38, "Ni": -0.37, "Cd": 0.11}, "mean_basin_volumes_Å3": {"Pr": 17.5, "Ni": 13.6, "Cd": 17.3}}, "structure": {"cell": {"a": 7.092}, "sites": [["Pr", "4a", 0, 0, 0], ["Ni", "16e", 0.6232, 0.6232, 0.6232], ["Cd", "4c", 0.25, 0.25, 0.25]], "relaxed_in": "r²SCAN", "starting_structure": "a calculated one from the Materials Project"}, "ground_state": {"method": "r²SCAN", "program": "our DFT code", "energy_above_hull_meV_per_atom": 12, "magnetic_order_without_4f_moments": "ferromagnetic"}, "notes_on_the_results": {"notes": ["The remaining notes are on the crystal's structure and ground state.", "DFT often gives a metal weak moments, outside its 4f shells, that the real one lacks, so this one's may not be real."]}, "run_times": {"this_property": ["Our DFT code, r²SCAN single point with Bader charges (6 atoms, 1,024 k-points, spin-polarised): 55 s on 4 vCPUs (AMD EPYC)."]}}